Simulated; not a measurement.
{"formula": "LiPd2Ge", "space_group": "Fm-3m", "property": "the elastic constants, and the bulk, shear and Young's moduli, in a hybrid", "method": {"name": "small strains in a hybrid, starting from the crystal as relaxed in PBE0", "program": "dft", "run_in": "PBE0", "as_run": ["The DFT code strained the relaxed crystal in PBE0. Its stresses are corrected for a coarse k-mesh by runs of r²SCAN. r²SCAN has next to no gap there, so a second coarse mesh checks that correction. With unscreened exchange a metal's shear constants may be further off."], "in_general": "The crystal is strained slightly along each independent direction, in the hybrid that relaxed it and its own magnetic order. Each cell's atoms are relaxed on a coarse k-mesh, and r²SCAN's change of stress on a fine one corrects for that, except in a magnetic or correlated insulator, or where a strain nearly closes r²SCAN's gap. The moduli are Hill's means at 0 K. The DFT code relaxes the crystal and each strained cell's atoms, and gives the stresses. Our own scripts combine them and fit the constants.", "caveats": ["Those differ slightly, which adds to the error of any difference between the runs, and can by itself fail a check."]}, "caution": "Some of these results are doubtful; see the notes after them.", "structure": {"cell": {"a": 6.019}, "sites": [["Li", "4a", 0, 0, 0], ["Pd", "8c", 0.25, 0.25, 0.25], ["Ge", "4b", 0.5, 0.5, 0.5]], "relaxed_in": "PBE0", "starting_structure": "a calculated one from the Materials Project"}, "values": {"bulk_modulus_in_GPa": 135, "shear_modulus_in_GPa": 56, "Young's_modulus_in_GPa": 149}, "notes_on_the_results": {"notes": ["The DFT code strained the relaxed crystal in PBE0. Its stresses are corrected for a coarse k-mesh by runs of r²SCAN. r²SCAN has next to no gap there, so a second coarse mesh checks that correction. With unscreened exchange a metal's shear constants may be further off.", "Elastic constants in GPa (atoms relaxed under strains of about 2%): C₁₁ = 180, C₁₂ = 113, C₄₄ = 79.6.", "A polycrystal, by Hill's mean: bulk modulus 135 GPa, shear modulus 56.4 GPa, Young's modulus 149 GPa, Poisson's ratio 0.32.", "With 729 k-points on the coarse mesh in place of 432, the bulk and shear moduli are 135 and 44.4 GPa, and single strains' stiffnesses move by up to 42%.", "Held at PBE0's lattice and not its own, and with its atoms relaxed, r²SCAN gives a bulk modulus of 138 GPa and a shear modulus of 34.1 GPa."], "on_the_method": {"caveats": ["With 729 k-points on the coarse mesh in place of 432, the bulk and shear moduli are 135 and 44.4 GPa, and single strains' stiffnesses move by up to 42%."]}}, "run_times": {"this_calculation": ["r²SCAN relaxation in a fixed cell for the elastic constants (4 atoms, 17×17×17 k-mesh, 1 step): 7 s on 4 vCPUs (AMD EPYC).", "r²SCAN relaxation in a fixed cell for the elastic constants, 2 runs (4 atoms, 17×17×17 k-mesh): 20 s (2 steps) and 21 s (3 steps) on 16 vCPUs (AMD EPYC).", "PBE0 relaxation in a fixed cell for the elastic constants, 2 runs (4 atoms, 432 k-points): 85 s (4 steps) and 1.8 min (3 steps) on 16 vCPUs (Intel Xeon).", "r²SCAN single point for the elastic constants, 4 runs (4 atoms): from 3 s (432 k-points) to 4 s (9×9×9 k-mesh) on 4 vCPUs (AMD EPYC), summing to 15 s.", "r²SCAN single point for the elastic constants, 2 runs (4 atoms, 17×17×17 k-mesh): 15 to 18 s each on 4 vCPUs (AMD EPYC).", "PBE0 single point for the elastic constants, 2 runs (4 atoms, 9×9×9 k-mesh): 54 to 72 s each on 16 vCPUs (Intel Xeon).", "Together these used 99 vCPU-minutes."]}}